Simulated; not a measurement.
{"formula": "Zr3TcZn2", "space_group": "P4/mmm", "property": "optical response and colour of a metal", "method": {"name": "r²SCAN", "program": "dft", "known_error": "In our tests on 21 metals, its reflectance near 633 nm missed the measured one by 4 percentage points in the median, but by 19 to 28 in copper, TiN and AuAl₂, and in an earlier test by 38 in VN."}, "notes": ["The spectrum is that of independent particles, without local fields or spin–orbit coupling. The free electrons' damping isn't calculated, but taken as 0.1 eV. The transitions between bands are smeared by 0.1 eV, and their lifetimes, which would smooth peaks and dips, are left out.", "A reflectance is a flat surface's at normal incidence, and the colour is that of its mirror reflection in daylight. They and ε are means over polarisations. The film is free-standing and has that mean ε, and the sunlight is AM1.5G. The sphere is far smaller than the wavelength, and a value for a range is a mean over photon energy. The dip is the lowest clear local minimum from 390 to 750 nm, and its place is only rough.", "The lowest plasmon is taken as the first energy at which ε₁ rises through zero with an ε₂ under 2, or under 5 if that zero is sharp. The strongest peak of energy loss can lie far higher. Over 8 eV ε₁ often grazes zero, so the plasmon can be many eV wide, and another zero could have counted. Its energy hasn't been tested against measurement."], "structure": {"cell": {"a": 3.337, "c": 9.806}, "sites": [["Zr", "1a", 0, 0, 0], ["Zr", "2g", 0, 0, 0.3411], ["Tc", "1d", 0.5, 0.5, 0.5], ["Zn", "2h", 0.5, 0.5, 0.169]], "relaxed_in": "r²SCAN", "starting_structure": "a calculated one from the Open Quantum Materials Database"}, "values": {"unscreened_plasma_energy_of_free_electrons_eV": 3.45, "least_unscreened_plasma_energy_over_polarisations_eV": 2.33, "polarisation_of_plasmon_and_onset": "across c", "lowest_plasmon_eV": 15.2, "interband_onset_eV": null, "reflectance_percent": {"450 nm": 51, "550 nm": 52, "633 nm": 54, "650 nm": 53}, "permittivity_at_633_nm": {"ε1": 7.7, "ε2": 25}, "dip_in_reflectance": {"wavelength_nm": 430, "reflectance_percent": 50}, "interband_ε2": {"0.5 eV": 37, "0.75 eV": 26, "1 eV": 29, "1.25 eV": 23, "1.5 eV": 24, "2 eV": 25, "3 eV": 19, "5 eV": 11}, "colour_CIELAB": {"L*": 78, "a*": 0, "b*": 1, "C*": 1}, "sunlight_absorbed_by_an_opaque_piece_percent": 46, "daylight_through_a_10_nm_film_percent": 19, "width_of_hyperbolic_range_eV": 0.0, "absorption_of_a_small_sphere_in_water_um2_per_um3": {"400 to 700 nm": 11, "700 to 1350 nm": 4.4}, "mean_interband_ε2_from_800_to_2500_nm": 27}, "ground_state": {"method": "r²SCAN", "program": "dft", "energy_above_hull_meV_per_atom": 0, "magnetic_order": "none"}, "notes_on_the_results": {"notes": ["The free electrons' plasma energy is 3.45 eV (3.9 across c and 2.3 along c). The plasmon is given for light polarised across c, where the crystal conducts best. That polarisation's ε₁ first rises through zero at 0.80 eV, but with an ε₂ of 26 that is too damped to count as a plasmon. The lowest zero that is sharp, or has little loss, is the plasmon at 15.20 eV.", "For light polarised across c, the ε₂ of the transitions between bands is already over 1 at 0.3 eV, the lowest energy that is looked at, so no onset is given. A clear window, in which it stays under 1 just above the plasmon, is looked for only where the plasmon lies under 5 eV.", "At 633 nm, depending on the polarisation, it reflects 55% across c and 51% along c, a contrast of 4 points.", "The absorption of a small sphere of it in water has no strong, clear peak between 0.5 and 5 eV, but rises to 52 μm² per μm³ by 5 eV. The sphere's plasmon needs ε₁ near −3.5 and a small ε₂.", "From 0.33 eV to 0.80 eV, ε₁ is negative for one polarisation and positive for another, and that is the widest of several such stretches. But to count as hyperbolic it has to be larger in size than ε₂ in both, and no such range is 0.05 eV wide. Within that stretch it comes nearest at 0.64 eV, where ε is −15 + 32i across c and 17 + 37i along c."]}, "run_times": {"this_property": ["r²SCAN single point with independent-particle optics (6 atoms, 486 k-points, 91 bands, k·p interpolation between the k-points): 27 s on 4 vCPUs (AMD EPYC)."]}}